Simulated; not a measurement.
{"formula": "Bi", "space_group": "Pm-3m", "property": "Bader charges", "method": {"name": "r²SCAN+rVV10, with Bader's analysis of the density", "program": "our DFT code", "known_error": "In our tests on over 100 crystals, our DFT code's and VASP's mean charges of an element differed by 0.01 e in the median, and by about 0.3 e at most, in perchlorates, where our DFT code's match a calculation with all the electrons."}, "notes": ["A Bader charge is not an oxidation state: in a salt it's usually smaller, and in an alloy it also counts how the atoms share the space.", "Our own script averages the atoms' charges, and gives any maximum of the density on a bond between two like atoms of a non-metal or metalloid to those atoms.", "Electrons between the atoms, as in an electride, count as an atom's unless the density has a maximum there.", "The values leave out spin–orbit coupling.", "The remaining notes are on the crystal's structure and ground state.", "A measured crystal that otherwise matches it is reported with a distortion to a lower symmetry, which the calculated one lacks."], "structure": {"cell": {"a": 3.233}, "sites": [["Bi", "1a", 0, 0, 0]], "relaxed_in": "r²SCAN+rVV10", "starting_structure": "a calculated one from the Alexandria database"}, "values": {"mean_charges_e": {"Bi": 0.0}, "mean_basin_volumes_Å3": {"Bi": 33.8}}, "ground_state": {"method": "r²SCAN+rVV10", "program": "our DFT code", "energy_above_hull_meV_per_atom": 53, "magnetic_order": "none"}, "notes_on_the_results": {"notes": ["The remaining notes are on the crystal's structure and ground state.", "The crystal's relaxation began in space group Pmma with 2 atoms in the primitive cell, and ended within 0.03 Å of the higher symmetry of space group Pm-3m.", "The crystal lies 53 meV per atom above another structure of this formula, a measured one (COD 9009658) in space group R-3m."]}, "run_times": {"this_property": ["Our DFT code, r²SCAN+rVV10 single point with Bader charges (1 atom, 6,912 k-points): 5 s on 4 vCPUs (AMD EPYC)."]}}